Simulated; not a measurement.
{"formula": "MnOF", "space_group": "C2/m", "property": "phonon spectrum", "method": {"name": "harmonic phonons by finite displacements in r²SCAN+U", "program": "The DFT code for the forces and phonopy 4.13 for the interpolation, with our own scripts for the force constants and sums", "known_error": "In our tests of r²SCAN on magnetic insulators, mostly with a U, the highest optical frequency at Γ, without any longitudinal shift, was typically 1% from the measured one and at worst 35% (17 crystals), and the entropy, which lacks the spins' part, up to 22% too low (4)."}, "notes": ["The force constants are from frozen waves at 12 distinct wavevectors, on a superlattice that is at least 9 Å across.", "Its magnetic state has less symmetry than its space group, as has any distortion that comes with it, which can split modes, and where it makes two kinds of one named point, the softer is listed.", "The LO–TO splitting is from Born charges and ε∞ found by perturbation theory with PBEsol+U, on the crystal as relaxed in PBEsol+U, with a U of 3.9 eV on Mn, so the longitudinal modes and the highest frequency are less sure than the rest.", "The optical frequencies at Γ are without the shift of the longitudinal modes.", "On a superlattice under 10 Å across the displacements may be off by 5% or more, since it has few of the long waves on which they rest.", "The sums over the modes are given whether or not the crystal survives to each temperature, and leave out anharmonicity, thermal expansion and the spins' part.", "An instability between the calculated wavevectors could be missed, as could a weak one to a uniform strain.", "The Debye temperature is that of a Debye spectrum with the same mean frequency, and can lie far from the usual one, which rests on the sound waves.", "The dispersion's lines are in the reciprocal axes of the conventional cell, and run from Γ up to the wave that doubles the primitive cell. A point with * is interpolated, which is least sure for the lowest branches, and can make a real mode imaginary. At ζ = 0 the longitudinal modes have their shift for that direction. On a superlattice under 10 Å across, a low mode with * can be off by half or more, as one was in our test of HfVGe. The moments make some equivalent directions unlike. Each line is only one of those, and its indices don't say which.", "Wavevectors q are in the reciprocal axes of the conventional cell.", "The remaining notes are on the crystal's structure and ground state.", "In our tests on oxides, the gap in r²SCAN with a U missed measured ones by 0.5 eV on average, and was about as often too wide as too narrow.", "r²SCAN+U can choose the wrong magnetic order, or give one to a crystal that really has none.", "With a U, an order of the d orbitals can distort a crystal far more than it really does."], "caution": "Some of these results are doubtful; see the notes after them.", "values": {"has_imaginary_modes": false, "highest_frequency_cm-1": 811, "optical_frequencies_at_gamma_cm-1": [82, 183, 198, 208, 238, 284, 312, 329, 393, 419, 454, 474, 548, 646, 757], "highest_longitudinal_frequency_at_gamma_cm-1": 797, "frequencies_at_zone_boundary_cm-1": {"q = (1, 0, 0)": [72, 90, 134, 164, 168, 171, 210, 236, 253, 273, 357, 438, 443, 454, 497, 548, 646, 771], "q = (1, 0, 1/2)": [90, 167, 170, 204, 231, 260, 267, 273, 277, 284, 361, 392, 404, 503, 512, 575, 593, 731], "q = (1/2, 1/2, 0)": [111, 116, 122, 128, 189, 198, 214, 266, 283, 318, 322, 361, 407, 477, 487, 530, 743, 800], "q = (1/2, 1/2, 1/2)": [122, 155, 200, 201, 220, 246, 253, 259, 275, 296, 344, 394, 441, 491, 544, 576, 650, 672], "q = (0, 0, 1/2)": [149, 151, 188, 216, 247, 256, 264, 270, 278, 280, 336, 377, 434, 488, 507, 579, 609, 732]}, "dispersion_cm-1": {"(ζ, 0, 0)": {"ζ = 0": [0, 0, 0, 82, 183, 208, 237, 238, 312, 329, 351, 393, 419, 454, 540, 548, 646, 757], "ζ = 1/4*": [25, 33, 56, 96, 179, 209, 226, 236, 305, 320, 352, 398, 423, 454, 537, 548, 646, 760], "ζ = 1/2*": [48, 62, 109, 125, 169, 195, 214, 233, 288, 301, 353, 411, 430, 454, 528, 548, 646, 765], "ζ = 3/4*": [66, 83, 144, 153, 156, 174, 212, 232, 267, 281, 356, 429, 436, 454, 510, 548, 646, 769], "ζ = 1": [72, 90, 134, 164, 168, 171, 210, 236, 253, 273, 357, 438, 443, 454, 497, 548, 646, 771]}, "(0, ζ, 0)": {"ζ = 0": [0, 0, 0, 82, 183, 198, 208, 249, 284, 312, 329, 393, 431, 454, 474, 550, 757, 797], "ζ = 1/4*": [40, 54, 102, 127, 169, 203, 207, 260, 285, 300, 340, 396, 402, 464, 479, 542, 754, 806], "ζ = 1/2*": [74, 106, 134, 142, 190, 204, 207, 270, 283, 293, 350, 355, 408, 477, 487, 531, 737, 809], "ζ = 3/4*": [104, 105, 149, 152, 164, 194, 209, 242, 252, 283, 355, 398, 433, 465, 492, 541, 688, 787], "ζ = 1": [72, 90, 134, 164, 168, 171, 210, 236, 253, 273, 357, 438, 443, 454, 497, 548, 646, 771]}, "(0, 0, ζ)": {"ζ = 0": [0, 0, 0, 82, 188, 198, 208, 238, 290, 312, 349, 393, 419, 454, 482, 637, 690, 757], "ζ = 1/8*": [39, 56, 102, 112, 186, 221, 230, 236, 287, 308, 347, 394, 408, 464, 481, 629, 684, 752], "ζ = 1/4*": [81, 120, 145, 175, 201, 216, 261, 281, 295, 301, 336, 376, 398, 482, 485, 610, 663, 741], "ζ = 3/8*": [122, 165, 178, 188, 215, 251, 257, 275, 292, 328, 329, 359, 414, 486, 501, 589, 630, 734], "ζ = 1/2": [149, 151, 188, 216, 247, 256, 264, 270, 278, 280, 336, 377, 434, 488, 507, 579, 609, 732]}}, "density_of_states": {"bin_width_cm-1": 50, "percent_of_modes": [0, 3, 9, 13, 12, 15, 8, 8, 4, 8, 3, 5, 2, 3, 4, 2, 0]}, "mean_frequency_cm-1": 344, "mean_frequency_by_element_cm-1": {"Mn": 280, "O": 462, "F": 289}, "debye_temperature_of_the_mean_frequency_K": 659, "widest_gap_cm-1": 10, "branch_groups": [{"branches": 13, "range_cm-1": [0, 444], "kinetic_energy_percent": {"F": 41, "Mn": 39, "O": 19}}, {"branches": 5, "range_cm-1": [454, 811], "kinetic_energy_percent": {"O": 70, "Mn": 17, "F": 13}}], "zero_point_energy_meV_per_atom": 63.9, "vibrational_free_energy_meV_per_atom": {"50 K": 64, "100 K": 63, "200 K": 54, "298 K": 38, "600 K": -48, "1000 K": -218}, "vibrational_entropy_J_per_K_mol_atoms": {"50 K": 0.8, "100 K": 4.1, "200 K": 12.2, "298 K": 19.2, "600 K": 34.4, "1000 K": 46.6}, "isochoric_heat_capacity_J_per_K_mol_atoms": {"50 K": 2.2, "100 K": 7.8, "200 K": 15.7, "298 K": 19.5, "600 K": 23.3, "1000 K": 24.3}, "isochoric_specific_heat_at_298_K_J_per_g_K": 0.651, "mean_on_site_force_constant_N_per_m": {"Mn": 328, "O": 242, "F": 108}, "rms_displacement_along_one_axis_at_298_K_Å": {"Mn": 0.07, "O": 0.086, "F": 0.096}, "rms_displacement_along_one_axis_at_0_K_Å": {"Mn": 0.039, "O": 0.056, "F": 0.061}, "rms_displacement_by_axis_at_298_K_Å": {"Mn": {"a": 0.086, "b": 0.059, "c": 0.061}, "O": {"a": 0.117, "b": 0.062, "c": 0.069}, "F": {"a": 0.089, "b": 0.11, "c": 0.088}}}, "structure": {"cell": {"a": 7.291, "b": 6.154, "c": 2.985, "beta": 92.3}, "sites": [["Mn", "2a", 0, 0, 0], ["Mn", "2d", 0, 0.5, 0.5], ["O", "4g", 0, 0.3028, 0], ["F", "4i", 0.1884, 0, 0.4759]], "relaxed_in": "r²SCAN+U (U = 1.7 eV on Mn)", "starting_structure": "a calculated one from the Materials Project"}, "ground_state": {"method": "r²SCAN+U", "program": "dft", "energy_above_hull_meV_per_atom": 11, "magnetic_order": "antiferromagnetic", "kind_of_order_is_decided_in_this_method": false}, "notes_on_the_results": {"notes": ["The zone's boundary is listed only where a wave doubles the cell. The softest mode there has 69% of its kinetic energy on Mn, 19% on O and 13% on F, and moves the atoms mostly along b.", "The forces are those of its calculated antiferromagnetic order at 0 K.", "Its d or f orbitals are ordered, and how its modes split depends on which of their states the search found.", "The remaining notes are on the crystal's structure and ground state.", "The crystal's relaxation began in space group Cmmm with 6 atoms in the primitive cell, and didn't keep that symmetry.", "The magnetic order is undecided, since the lowest states are too close to rank with confidence.", "In rougher runs, whose k-points may differ, another magnetic order lies only 1.2 meV per Mn above the one that is given, and has a gap in r²SCAN+U that is about 0.3 eV wider."]}, "run_times": {"this_property": ["r²SCAN+U single point, 133 runs (spin-polarised): from 10 s (12 atoms, 192 k-points) to 46 s (24 atoms, 96 k-points) on 16 vCPUs (AMD EPYC), summing to 54 min.", "PBEsol+U single point, 4 runs (12 atoms, spin-polarised): from 6 s (36 k-points, light settings) to 8 s (64 k-points) on 4 vCPUs (AMD EPYC), summing to 27 s.", "PBEsol+U single point (12 atoms, 288 k-points, spin-polarised): 13 s on 16 vCPUs (AMD EPYC).", "PBEsol+U search for the lowest filling of the orbitals, 2 runs (12 atoms, 3×3×3 k-mesh, spin-polarised, light settings): 3 to 5 s each on 4 vCPUs (AMD EPYC).", "PBEsol+U relaxation (12 atoms, 64 k-points, spin-polarised, 6 steps): 10 s on 16 vCPUs (AMD EPYC).", "PBEsol+U single point with band energies, 3 runs (12 atoms, 288 k-points, spin-polarised): from 11 s (bands at 15 k-points) to 16 s (bands at 246 k-points) on 16 vCPUs (AMD EPYC), summing to 42 s.", "PBEsol+U DFPT permittivity and Born charges with their ground state (12 atoms, 120 k-points, further k-points of its own for the field's response, spin-polarised): 34 s on 16 vCPUs (AMD EPYC).", "phonopy, phonon spectrum and thermal properties from given force constants (6 atoms): 3 s on 4 vCPUs (Intel Xeon).", "phonopy, phonon density of states from given force constants (6 atoms): 2 s on 4 vCPUs (Intel Xeon).", "phonopy, phonon dispersion from given force constants (6 atoms): 2 s on 4 vCPUs (Intel Xeon).", "Together these used 15 vCPU-hours."]}}